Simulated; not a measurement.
{"formula": "Na2ZrSi2O7", "space_group": "P-1", "property": "surface energy and band edges", "of": {"face": "(0 1 1)", "termination": "Na, with O at 0.41 Å beneath it as cut"}, "method": {"name": "r²SCAN on a slab, with HSE06 for the band edges that are marked so", "program": "dft", "known_error": "In our tests on ten faces, ionisation energies were on average 0.4 eV off in HSE06 and 0.8 in r²SCAN, and up to 1.1 and 1.7 too low (MgO), and seven faces' affinities 0.3 and 0.4 eV off on average, and up to 0.9 and 1.2; the surface energy is untested."}, "notes": ["The band edges are the crystal's own, and leave out the face's states in the gap.", "The cut isn't flat, but goes round some atoms.", "The cut breaks 24.1 Na–O (2.37 to 2.94 Å) and 4.0 Si–O (1.67 Å) bonds per nm², for the two new faces together.", "The slab is bare and stoichiometric. A learned potential (PET-OMat) chose its cut and starting positions, from which r²SCAN relaxed it, with its middle held. A reconstruction may have been missed.", "The remaining notes are on the crystal's structure and ground state.", "The gap in r²SCAN is typically 20 to 30% too narrow, by our tests."], "caution": "Some of these results are doubtful; see the notes after them.", "values": {"surface_energy_J_per_m2": 1.4, "ionisation_energy_eV": 6.38, "electron_affinity_eV": 0.96, "ionisation_energy_hse06_eV": 7.21, "electron_affinity_hse06_eV": 0.7, "gap_at_face_eV": 3.57, "filled_surface_states_above_valence_top_eV": 1.17, "empty_surface_states_below_conduction_bottom_eV": 0.67, "tensile_surface_stress_averaged_over_directions_N_per_m": -0.3, "outer_atoms_move_out_from_slab_middle_A": {"Na": -0.11}}, "structure": {"cell": {"a": 5.436, "b": 6.579, "c": 8.836, "alpha": 71.28, "beta": 87.13, "gamma": 85.51}, "sites": [["Na", "2i", 0.2426, 0.382, 0.1009], ["Na", "2i", 0.2624, 0.153, 0.5052], ["Zr", "2i", 0.2824, 0.791, 0.2714], ["Si", "2i", 0.1806, 0.5618, 0.664], ["Si", "2i", 0.2737, 0.8509, 0.8542], ["O", "2i", 0.0327, 0.0083, 0.7943], ["O", "2i", 0.1036, 0.5042, 0.3235], ["O", "2i", 0.215, 0.6156, 0.8339], ["O", "2i", 0.2084, 0.7801, 0.5137], ["O", "2i", 0.3358, 0.7812, 0.0412], ["O", "2i", 0.3817, 0.3719, 0.6607], ["O", "2i", 0.4781, 0.0691, 0.2521]], "relaxed_in": "r²SCAN", "starting_structure": "a measured one from the Crystallography Open Database", "slab": {"atoms": 72, "thickness_A": 18.0, "surface_cell": {"a": 5.44, "b": 9.17, "gamma": 89.5}}}, "ground_state": {"method": "r²SCAN", "program": "dft", "energy_above_hull_meV_per_atom": 0, "magnetic_order": "none"}, "notes_on_the_results": {"notes": ["The face's states suggest that broken Si–O bonds are left dangling, and a face that rebonds can have a far lower energy and other band edges."]}, "run_times": {"this_property": ["The learned potential PET-OMat, first guess at the structure, which DFT may not use (24 atoms): 18 s on 4 vCPUs (AMD EPYC).", "The learned potential PET-OMat, screening and relaxations of candidate slabs, 5 runs: from 2.4 min (at most 128 atoms, 1 face) to 17 min (at most 128 atoms, 16 faces) on 16 vCPUs, summing to 36 min.", "r²SCAN relaxation in a fixed cell, 5 runs (cell with vacuum): from 32 s (48 atoms, 6 k-points, 8 steps) to 70 s (120 atoms, 4 k-points, 6 steps) on 16 vCPUs (Intel Xeon), summing to 3.7 min.", "r²SCAN relaxation in a fixed cell (72 atoms, 4 k-points, cell with vacuum, 8 steps): 73 s on 4 vCPUs (Intel Xeon 6975P-C).", "r²SCAN single point, 10 runs: from 10 s (24 atoms, 60 k-points) to 63 s (120 atoms, 9 k-points, cell with vacuum) on 16 vCPUs, summing to 4.8 min.", "r²SCAN single point, 2 runs (24 atoms): 10 s (48 k-points) and 15 s (54 k-points) on 4 vCPUs (Intel Xeon 6975P-C).", "r²SCAN single point with band energies, 3 runs (cell with vacuum): from 71 s (72 atoms, 12 k-points, bands at 22 k-points) to 2.6 min (120 atoms, 9 k-points, bands at 20 k-points) on 16 vCPUs (Intel Xeon), summing to 5.1 min.", "r²SCAN single point with band energies, 2 runs (24 atoms, bands at 1 k-point): 11 s (18 k-points) and 22 s (24 k-points) on 4 vCPUs (Intel Xeon).", "HSE06 single point with band energies (24 atoms, 18 k-points, bands at 1 k-point): 21 s on 16 vCPUs (Intel Xeon).", "HSE06 single point, 3 runs (cell with vacuum): from 92 s (48 atoms, 6 k-points) to 2.1 min (72 atoms, 4 k-points) on 16 vCPUs (Intel Xeon), summing to 5.3 min.", "Together these used 15 vCPU-hours.", "These runs were for 3 cuts of its faces together."]}}